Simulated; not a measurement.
{"formula": "Y2Ni5C3", "space_group": "P4/mbm", "property": "relaxed structure and formation energy", "method": {"name": "r²SCAN", "program": "dft", "known_error": "On alloys and other crystals with few anions or none in our tests, it missed measured formation enthalpies by 0.05 eV per atom and volumes by 1.5% on average. Its competing phases and elements may have used any of our builds. Put on one zero, their energies agreed within 0.13 meV per atom in nine of ten, but about one magnetic run in fifty ended in another state."}, "notes": ["A learned potential took the relaxation's first steps, and DFT finished it. No distortion of lower symmetry was looked for, except any that an order of spins or orbitals brings, so the crystal may be unstable against one.", "The hull is built from a list of measured and predicted phases of these elements, in the same method. Most of those were relaxed by a learned potential and then loosely by DFT, which in a few left the potential's cell as it was.", "In our tests the cohesive energies of 22 transition metals missed by 0.4 eV per atom on average, and a compound carries its elements' errors in proportion.", "The states at the Fermi level are averaged over about 0.1 eV.", "A label such as Ni1 counts that element's sites, in the structure's order.", "The formation energy is relative to hcp Y (ferromagnetic in r²SCAN, unlike the real metal; the moments lower that metal by about 40 meV per Y atom), ferromagnetic fcc Ni and graphite.", "Our list of phases has no other structure of this formula, so none was compared."], "structure": {"cell": {"a": 8.159, "c": 3.818}, "sites": [["Y", "4g", 0.1564, 0.6564, 0], ["Ni", "2a", 0, 0, 0], ["Ni", "8j", 0.0782, 0.2118, 0.5], ["C", "2b", 0, 0, 0.5], ["C", "4h", 0.4408, 0.9408, 0.5]], "relaxed_in": "r²SCAN", "before_relaxation": {"source": "a guess, made by putting other elements into another crystal's structure, and relaxing or resizing it with learned potentials", "space_group": "P4/mbm", "cell": {"a": 8.175, "c": 3.803}, "sites": [["Y", "4g", 0.1571, 0.6571, 0], ["Ni", "2a", 0, 0, 0], ["Ni", "8j", 0.0783, 0.2118, 0.5], ["C", "2b", 0, 0, 0.5], ["C", "4h", 0.4411, 0.9411, 0.5]]}}, "values": {"formation_energy_eV_per_atom": -0.368, "energy_above_hull_meV_per_atom": 0, "cohesive_energy_eV_per_atom": 5.8, "band_gap_eV": 0.0, "states_at_fermi_level_per_eV_per_atom": 0.3, "unenhanced_sommerfeld_coefficient_mJ_per_K2_per_mol_of_atoms": 0.71, "density_g_per_cm3": 6.63, "volume_Å3_per_atom": 12.71, "magnetic_order": "none", "dimensions_of_bonding": 3, "is_polar": false, "nearest_neighbours_Å": {"C–C": 1.37, "Ni–C": 1.84, "Y–C": 2.71}, "neighbours": {"Y": "4 C at 2.71 Å, 10 Ni (4 at 2.91, 4 at 2.92 and 2 at 3.08 Å) and 1 Y at 3.61 Å", "Ni1": "2 C at 1.91 Å (180° apart), 8 Ni at 2.65 Å and 4 Y at 3.08 Å", "Ni2": "2 C at 1.84 and 1.87 Å (155° apart), 5 Ni (1 at 2.42, 2 at 2.61 and 2 at 2.65 Å) and 4 Y (2 at 2.91 and 2 at 2.92 Å)", "C1": "6 Ni (4 at 1.84 and 2 at 1.91 Å) [CNi₆ octahedron]", "C2": "1 C at 1.37 Å, 2 Ni at 1.87 Å and 4 Y at 2.71 Å"}, "lowest_mixture_of_other_formulas": [{"formula": "Y4Ni13C4", "space_group": "Cmmm", "share_of_atoms": 0.7, "formation_energy_eV_per_atom": -0.334, "structure_is_from": "the Materials Project"}, {"formula": "YNiC2", "space_group": "Amm2", "share_of_atoms": 0.267, "formation_energy_eV_per_atom": -0.437, "structure_is_from": "the Materials Project"}, {"formula": "C", "share_of_atoms": 0.033}], "energy_above_that_mixture_meV_per_atom": -17}, "notes_on_the_results": {"notes": ["Through its 4 C, Y shares a face with 1 Y, and edges with 4 Y. That count leaves out Ni.", "The relaxed crystal is itself among the listed phases, one built by analogy with a form of Ce₂Ni₅C₃.", "No lower state came from starting with parallel or opposed spins."]}, "run_times": {"relaxation_and_ground_state": ["The learned potential PET-OMat, first guess at the structure, which DFT may not use (20 atoms): 12 s on 4 vCPUs (AMD EPYC).", "r²SCAN single point, 7 runs (20 atoms): from 17 s (126 k-points, light settings) to 36 s (32 k-points, spin-polarised) on 4 vCPUs, summing to 3.1 min.", "r²SCAN single point, 5 runs: from 10 s (20 atoms, 350 k-points) to 47 s (40 atoms, 80 k-points, spin-polarised, light settings) on 16 vCPUs (AMD EPYC), summing to 1.9 min.", "r²SCAN relaxation (20 atoms, 160 k-points, 6 steps): 12 s on 16 vCPUs (AMD EPYC).", "r²SCAN single point with band energies (20 atoms, 180 k-points, bands at 109 k-points): 18 s on 16 vCPUs (AMD EPYC).", "Together these used 52 vCPU-minutes."]}}